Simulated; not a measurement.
{"formula": "BiMgS2Cl", "space_group": "C2/m", "property": "electric field gradients and quadrupole couplings", "method": {"name": "r²SCAN", "program": "dft", "known_error": "In our tests on 74 crystals, 83 quadrupole couplings of various elements lay typically 10% from the measured ones, and within 25% four times in five, though small ones can be far off."}, "notes": ["The gradients are for atoms at rest. Vzz is the tensor's principal value of largest size. A coupling is the size of eQVzz/h, for the isotope's tabulated quadrupole moment Q (Stone, IAEA, INDC(NDS)-0833, 2021, and for Bi arXiv:2503.19488). A site's number counts its element's sites in the structure's order. The gradients are calculated with harder PAW data than usual, which can change the gradients at elements other than Bi by about a tenth.", "Spin–orbit coupling is left out, which can move the gradients at and beside Bi. In our tests it moved some heavy elements' by next to nothing, and Bi's in Bi₂Se₃ by over half.", "The remaining notes are on the crystal's structure and ground state.", "Without spin–orbit coupling, the gap in r²SCAN of a compound of Pb, Bi or Po can be far wider than the real one, as it is in PbTe and Bi₂Te₃.", "With spin–orbit coupling a gap in r²SCAN is usually too narrow, so it needn't be nearer the real one than the gap without."], "caution": "Some of these results are doubtful; see the notes after them.", "structure": {"cell": {"a": 12.543, "b": 3.865, "c": 9.508, "beta": 89.78}, "sites": [["Bi", "4i", 0.2835, 0, 0.2016], ["Mg", "2a", 0, 0, 0], ["Mg", "2c", 0, 0, 0.5], ["S", "4i", 0.0736, 0, 0.7515], ["S", "4i", 0.3626, 0, 0.9488], ["Cl", "4i", 0.3734, 0, 0.5624]], "relaxed_in": "r²SCAN", "starting_structure": "a calculated one from the Open Quantum Materials Database"}, "values": {"sites": {"Bi": {"Vzz_1e21_V_per_m2": -31.5, "asymmetry": 0.21, "Vzz_axis": "at 26° to its shortest bond (to S)", "isotope": "209Bi", "quadrupole_coupling_size_MHz": 321, "highest_NQR_line_MHz": 53.3}, "Mg1": {"Vzz_1e21_V_per_m2": -0.89, "asymmetry": 0.34, "isotope": "25Mg", "quadrupole_coupling_size_MHz": 4.3, "highest_NQR_line_MHz": 1.26}, "Mg2": {"Vzz_1e21_V_per_m2": 0.68, "asymmetry": 0.98, "isotope": "25Mg", "quadrupole_coupling_size_MHz": 3.29, "highest_NQR_line_MHz": 0.874}, "S1": {"Vzz_1e21_V_per_m2": -8.1, "asymmetry": 0.07, "isotope": "33S", "quadrupole_coupling_size_MHz": 13.6, "highest_NQR_line_MHz": 6.81}, "S2": {"Vzz_1e21_V_per_m2": 8.34, "asymmetry": 0.17, "isotope": "33S", "quadrupole_coupling_size_MHz": 14.0, "highest_NQR_line_MHz": 7.04}, "Cl": {"Vzz_1e21_V_per_m2": -4.95, "asymmetry": 0.64, "isotope": "35Cl", "quadrupole_coupling_size_MHz": 9.77, "highest_NQR_line_MHz": 5.2}}}, "ground_state": {"method": "r²SCAN", "program": "dft", "energy_above_hull_meV_per_atom": 0, "magnetic_order": "none"}, "notes_on_the_results": {"notes": ["By Löwdin's projections, Bi's p orbital along the axis of Vzz holds 0.78 electrons, and the two across it 0.69 each on average. These counts move charge from anions to cations, so they compare only between sites with like neighbours, and to about 0.03 electron. In our tests an imbalance of under 0.2 electron followed the gradient poorly.", "Where the asymmetry is near 1, Vzz's sign and axis say little."]}, "run_times": {"this_property": ["r²SCAN single point with electric field gradients (10 atoms, 160 k-points, 800 eV cutoff): 40 s on 4 vCPUs (Intel Xeon).", "r²SCAN single point (10 atoms, 160 k-points): 14 s on 4 vCPUs (Intel Xeon).", "Together these used 3.6 vCPU-minutes."]}}